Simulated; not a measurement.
{"formula": "LiTaO3", "space_group": "Cmcm", "property": "refractive index and optical absorption", "method": {"name": "r²SCAN by independent particles, moved to HSE06's gap, without excitons, local fields, phonons or spin–orbit coupling", "program": "dft", "known_error": "In our tests on 54 crystals with direct gaps over 1.2 eV, it missed the refractive index measured below the gap by 3% on average, while Abbe numbers were about a quarter too high, and absorption near the edge was often only half the measured."}, "notes": ["The onsets share the error of HSE06's gap. In our tests on 35 oxides of early transition metals to which it gave over 4 eV, HSE06's gap was always wider than the measured one, mostly an edge of absorption, by 1.0 eV on average.", "Coordinates of k are in the reciprocal axes of the conventional cell.", "The remaining notes are on the crystal's structure and ground state.", "In a wide-gap oxide of Ti, V, Nb, Ta, Mo or W, the gap in r²SCAN is typically 0 to 15% below the measured edge of absorption, by our tests."], "values": {"refractive_index_at_long_wavelengths": 2.12, "electronic_permittivity": 4.49, "refractive_index_at_589_nm": 2.18, "refractive_index_at_589_nm_by_polarisation": {"along a": 2.2, "along b": 2.19, "along c": 2.15}, "birefringence_at_long_wavelengths": 0.037, "birefringence_at_589_nm": 0.043, "abbe_number": 25, "onset_of_direct_absorption_at_1_per_μm_eV": 4.63, "onset_above_band_gap_eV": 0.47, "onset_of_direct_absorption_at_10_per_μm_eV": 4.87, "direct_absorption_at_589_nm_per_μm": 0, "efficiency_of_an_ideal_solar_cell_0.5_μm_thick_by_direct_absorption_percent": 0.0}, "measured": ["Measured on LiTaO3 (R3c): electronic permittivity 4.5 (single crystal, in the basal plane, 300 K, infrared reflectivity fit).", "Measured on LiTaO3 (R3c): electronic permittivity 4.497 (single crystal, in the basal plane, 300 K, polarized infrared reflectivity).", "Measured on LiTaO3 (R3c): electronic permittivity 4.527 (single crystal, along c, 300 K, polarized infrared reflectivity).", "Measured on LiTaO3 (R3c): refractive index 2.18.", "Measured on LiTaO3 (R3c): refractive index 2.18 (single crystal, in the basal plane, ordinary index).", "Measured on LiTaO3 (R3c): refractive index 2.19 (at 600 nm, along c, 298 K).", "Measured on LiTaO3 (R3c): refractive index 2.176 (single crystal, n0).", "Measured on LiTaO3 (R3c): refractive index 2.18 (at 550 nm, along c, 300 K).", "Measured on LiTaO3 (trigonal, R3c): refractive index 2.176 (at 633 nm).", "Measured on LiTaO3 (R3c): refractive index 2.1213 (single crystal, at 1600 nm, along c, 298 K).", "Measured on LiTaO3 (R3c): size of the birefringence 0.006 (single crystal, at 589 nm).", "Measured on LiTaO3 (R3c): size of the birefringence 0.002 (stoichiometric composition)."], "structure": {"cell": {"a": 7.47, "b": 7.589, "c": 7.639}, "sites": [["Li", "4c", 0, 0.0142, 0.25], ["Li", "4c", 0, 0.4582, 0.25], ["Ta", "8d", 0.25, 0.25, 0], ["O", "8e", 0.3195, 0, 0], ["O", "8f", 0, 0.1841, 0.5613], ["O", "8g", 0.1832, 0.2344, 0.25]], "relaxed_in": "r²SCAN", "starting_structure": "a guess, made by putting other elements into another crystal's structure, and relaxing or resizing it with learned potentials"}, "ground_state": {"method": "r²SCAN", "program": "dft", "energy_above_hull_meV_per_atom": 51, "magnetic_order": "none"}, "notes_on_the_results": {"notes": ["Every transition is moved up by 0.98 eV, which makes the least direct gap 4.18 eV, as in HSE06. The band gap in HSE06 is 4.16 eV, and without phonons nothing is absorbed between the two.", "The transition across r²SCAN's least direct gap, at a point near k = (0.21, 0, 0), is forbidden or nearly so: its Kane energy 2|p|²/m is under 0.01 eV. The first transition at that point whose mean Kane energy is 1 eV or more lies 0.91 eV higher.", "Direct absorption that is under 1 per μm, but can still matter in a thick piece, begins at the least direct gap of 4.18 eV.", "Some polarisation reaches 1 per μm at 4.61 eV, and at 4.71 eV all of them do, a spread of 0.10 eV. By axis, it is first reached at 4.61 eV along a, 4.68 eV along b and 4.71 eV along c.", "Up to 11 eV, the mean ε₂, smoothed, has a peak of 7.4 at 7.1 eV.", "The remaining notes are on the crystal's structure and ground state.", "The crystal lies 51 meV per atom above another structure of this formula, a measured one (COD 2101846) in space group R3c."]}, "run_times": {"this_property": ["HSE06 single point with band energies (20 atoms, 32 k-points, bands at 3 k-points): 19 s on 16 vCPUs (AMD EPYC).", "r²SCAN single point with independent-particle optics, 2 runs (20 atoms, 72 k-points): 13 s (1 k-point for the optics, 50 empty bands) and 3.9 min (72 empty bands) on 4 vCPUs (AMD EPYC).", "Together these used 22 vCPU-minutes."]}}